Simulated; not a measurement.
{"formula": "Zn2Si2AsP3", "space_group": "C2", "property": "point defect", "of": {"defect": "As vacancy"}, "method": {"name": "DD-RSH-CAM supercell at one k-point, with the atoms held where r²SCAN left them after a search in PBEsol, and corrected for its size", "program": "VASP 6.6.1, with our DFT code for the band gap and the permittivities, and pydefect 0.10.1 for the correction", "known_error": "Seven anion vacancies' levels were 0.2 eV from measured ones on average."}, "notes": ["Charges from +3 to −1 were calculated, in a supercell of 48 atoms whose images lie 10.1 Å apart. There, at one k-point, VASP relaxed twelve defect structures with PBEsol, and then, with r²SCAN, the best at each charge that the defect held. A relaxation stops, often at its first step in the second functional, once it is predicted to gain under 4 meV more in the first or 8 meV in the second, and that gain is counted. One that runs out of steps may have up to 50 meV left. The size correction (after Kumagai and Oba) uses a static permittivity of 11.5 to 11.6 by axis.", "The remaining notes are on the crystal's structure and ground state.", "The gap in r²SCAN is typically 20 to 30% too narrow, by our tests."], "values": {"host_band_gap_eV": 1.93, "stable_charges": [1, 0, -1], "transition_levels": [{"charges": "+1/0", "above_valence_band_eV": 0.72, "below_conduction_band_eV": 1.22}, {"charges": "0/-1", "above_valence_band_eV": 1.08, "below_conduction_band_eV": 0.86}]}, "structure": {"cell": {"a": 11.867, "b": 5.424, "c": 5.443, "beta": 116.99}, "sites": [["Zn", "4c", 0.1287, 0, 0.8704], ["Si", "4c", 0.1269, 0.5136, 0.3824], ["As", "2a", 0, 0.2698, 0], ["P", "2b", 0, 0.7427, 0.5], ["P", "4c", 0.2499, 0.7595, 0.268]], "relaxed_in": "r²SCAN", "starting_structure": "a calculated one from the Materials Project"}, "ground_state": {"method": "r²SCAN", "program": "our DFT code", "energy_above_hull_meV_per_atom": 4, "magnetic_order": "none"}, "notes_on_the_results": {"notes": ["VASP then ran DD-RSH-CAM on three of the defect's structures and on the perfect cell, with the atoms held. Those are the states that were stable in r²SCAN or might become so, and the hybrid hasn't tested any other charge. The valence-band top is the perfect cell's highest level, moved by r²SCAN's step from its k-point to the true top, and the gap of 1.9 eV is DD-RSH-CAM's by our DFT code. DD-RSH-CAM's share of exact exchange falls from 100% at short range to 10% at long range, which is the inverse of the crystal's electronic permittivity, and is half way between at 0.4 Å.", "As the Fermi level rises through the gap, the defect's charge goes from +1 to 0, then −1. (+1/0) lies 0.72 eV above the valence-band top and 1.22 eV below the conduction-band bottom. (0/−1) lies 1.08 eV above the valence-band top and 0.86 eV below the conduction-band bottom.", "Counting from the valence-band top, the study from r²SCAN's energies, in HSE06's gap of 1.9 eV, has (+1/0) at 0.72 eV; (0/−1) at 1.27 eV. That puts (+1/0) 1.18 eV and (0/−1) 0.63 eV below HSE06's conduction-band bottom.", "At a charge of +1, its 2 nearest Si (at first 2.35 Å away) move about 0.2 Å inwards, and its 2 nearest Zn (at first 2.44 Å away) move about 0.25 Å outwards. At a charge of 0, with one unpaired electron and 54% of the atoms' spin on two Si, its 2 nearest Si (at first 2.35 Å away) move about 0.25 Å inwards, and its 2 nearest Zn (at first 2.44 Å away) move about 0.2 Å outwards. At a charge of −1, its 2 nearest Si (at first 2.35 Å away) move about 0.25 Å inwards, and its 2 nearest Zn (at first 2.44 Å away) move by up to 0.1 Å outwards and 0.6 Å inwards."]}, "run_times": {"this_property": ["Our DFT code, r²SCAN DFPT permittivity and Born charges with their ground state (8 atoms, 128 k-points, 320-point k-mesh for the field's response in a reduced basis): 3.3 min on 16 vCPUs (Intel Xeon).", "Our DFT code, RPA@r²SCAN dielectric matrix at one q-point with its ground state (8 atoms, 4 k-points, 651 empty bands, 150 eV screening cutoff): 17 s on 16 vCPUs (Intel Xeon).", "Our DFT code, DD-RSH-CAM single point (8 atoms, 5×5×5 k-mesh): 2.0 min on 16 vCPUs (Intel Xeon).", "Our DFT code, DD-RSH-CAM's screened stand-in single point with band energies (8 atoms, 5×5×5 k-mesh, bands at 3 k-points): 3.4 min on 16 vCPUs (Intel Xeon).", "Our DFT code, r²SCAN single point (8 atoms, 60 k-points): 5 s on 4 vCPUs (Intel Xeon).", "Our DFT code, HSE06 single point with band energies (8 atoms, 5×5×5 k-mesh, bands at 3 k-points): 59 s on 16 vCPUs (Intel Xeon).", "Our DFT code, r²SCAN single point with band energies (8 atoms, 128 k-points, bands at 4 k-points): 8 s on 4 vCPUs (Intel Xeon).", "Our DFT code, r²SCAN DFPT Γ-point phonons, permittivity and Born charges with their ground state (8 atoms, 128 k-points, 320-point k-mesh for the field's response in a reduced basis): 3.0 min on 16 vCPUs (Intel Xeon).", "pydefect, finite-size charge corrections, 13 runs: 2 to 3 s each on 4 vCPUs (AMD EPYC), summing to 28 s.", "Its runs, timed or not, include those on the perfect crystal, and the semilocal search for the defect's structures."]}}